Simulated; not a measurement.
{"formula": "TiNi3Al2", "space_group": "P4/mmm", "property": "relaxed structure and formation energy", "method": {"name": "r²SCAN", "program": "dft", "known_error": "On magnetic metals in our tests, it missed measured formation enthalpies by 0.08 eV per atom and volumes by 2% on average. Its competing phases and elements may have used any of our builds. Put on one zero, their energies agreed within 0.13 meV per atom in nine of ten, but about one magnetic run in fifty ended in another state."}, "notes": ["A learned potential took the relaxation's first steps, and DFT finished it. No distortion of lower symmetry was looked for, except any that an order of spins or orbitals brings, so the crystal may be unstable against one.", "The hull is built from a list of measured and predicted phases of these elements, in the same method. Most of those were relaxed by a learned potential and then loosely by DFT, which in a few left the potential's cell as it was.", "In our tests the cohesive energies of 22 transition metals missed by 0.4 eV per atom on average, and a compound carries its elements' errors in proportion.", "The states at the Fermi level are averaged over about 0.1 eV.", "A label such as Ni1 counts that element's sites, in the structure's order.", "The formation energy is relative to ω-Ti (lower in r²SCAN than its usual form), ferromagnetic fcc Ni and fcc Al.", "r²SCAN can give a metal moments that are too large, or that the real one lacks, and can choose the wrong order."], "caution": "Some of these results are doubtful; see the notes after them.", "structure": {"cell": {"a": 2.83, "c": 9.182}, "sites": [["Ti", "1a", 0, 0, 0], ["Ni", "1d", 0.5, 0.5, 0.5], ["Ni", "2h", 0.5, 0.5, 0.1872], ["Al", "2g", 0, 0, 0.3409]], "relaxed_in": "r²SCAN", "before_relaxation": {"source": "a calculated one from the Alexandria database", "space_group": "P4/mmm", "cell": {"a": 2.864, "c": 9.208}, "sites": [["Ti", "1a", 0, 0, 0], ["Ni", "1d", 0.5, 0.5, 0.5], ["Ni", "2h", 0.5, 0.5, 0.1837], ["Al", "2g", 0, 0, 0.3405]]}}, "values": {"formation_energy_eV_per_atom": -0.578, "energy_above_hull_meV_per_atom": 71, "cohesive_energy_eV_per_atom": 4.88, "band_gap_eV": 0.0, "states_at_fermi_level_per_eV_per_atom": 0.62, "unenhanced_sommerfeld_coefficient_mJ_per_K2_per_mol_of_atoms": 1.47, "density_g_per_cm3": 6.27, "volume_Å3_per_atom": 12.26, "magnetic_order": "antiferromagnetic", "kind_of_order_is_decided_in_this_method": false, "net_moment_μB_per_formula_unit": 0.0, "dimensions_of_bonding": 3, "is_polar": false, "nearest_neighbours_Å": {"Ni–Al": 2.45, "Ti–Ni": 2.64}, "neighbours": {"Ti": "8 Ni at 2.64 Å and 4 Ti at 2.83 Å", "Ni1": "8 Al at 2.48 Å and 6 Ni (4 at 2.83 and 2 at 2.87 Å)", "Ni2": "4 Al at 2.45 Å, 4 Ti at 2.64 Å and 5 Ni (4 at 2.83 and 1 at 2.87 Å)", "Al": "8 Ni (4 at 2.45 and 4 at 2.48 Å) and 4 Al at 2.83 Å"}, "shortest_distances_of_other_pairs_Å": {"Ti–Al": 3.13}, "lowest_mixture_of_other_formulas": [{"formula": "Ni2TiAl", "space_group": "Fm-3m", "share_of_atoms": 0.667, "formation_energy_eV_per_atom": -0.636, "structure_is_from": "the Materials Project"}, {"formula": "NiAl", "space_group": "Pm-3m", "share_of_atoms": 0.333, "formation_energy_eV_per_atom": -0.676, "structure_is_from": "the Materials Project"}], "energy_above_that_mixture_meV_per_atom": 71}, "notes_on_the_results": {"notes": ["Another structure of this formula, one from Alexandria in space group P-3m1, lies 59 meV per atom below the crystal. That structure has a formation energy of −0.638 eV per atom and 12.3 Å³ per atom, and is listed with 12 atoms in its primitive cell. On its own mesh of k-points, that structure's gap is zero in r²SCAN.", "The magnetic order is undecided, since the lowest states are too close to rank with confidence."]}, "run_times": {"relaxation_and_ground_state": ["The learned potential PET-OMat, first guess at the structure, which DFT may not use (6 atoms): 8 s on 4 vCPUs (AMD EPYC).", "r²SCAN single point, 11 runs: from 6 s (6 atoms, 128 k-points, spin-polarised) to 26 s (12 atoms, 392 k-points, spin-polarised, light settings) on 4 vCPUs (Intel Xeon), summing to 2.4 min.", "r²SCAN single point, 6 runs (spin-polarised): from 6 s (12 atoms, 400 k-points, light settings) to 47 s (24 atoms, 256 k-points, light settings) on 16 vCPUs, summing to 2.2 min.", "r²SCAN relaxation (6 atoms, 484 k-points, spin-polarised, 6 steps): 21 s on 4 vCPUs (Intel Xeon).", "r²SCAN relaxation, 2 runs (spin-polarised): 10 s (6 atoms, 1,176 k-points, 5 steps) and 29 s (12 atoms, 648 k-points, 4 steps) on 16 vCPUs (Intel Xeon).", "r²SCAN single point, 2 runs (12 atoms, spin-polarised, light settings): 62 s (294 k-points) and 79 s (400 k-points) on 4 vCPUs (Intel Xeon).", "r²SCAN single point with band energies (12 atoms, 648 k-points, bands at 175 k-points, spin-polarised): 29 s on 16 vCPUs (Intel Xeon).", "Together these used 75 vCPU-minutes."]}}